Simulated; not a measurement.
{"formula": "CsErGeTe3", "space_group": "P2_1/m", "property": "refractive index and optical absorption", "method": {"name": "r²SCAN+rVV10 by independent particles, moved to HSE06's gap, without excitons, local fields, phonons or spin–orbit coupling", "program": "our DFT code", "known_error": "We have no test with 4f electrons held in the core, and in our tests on 54 other crystals with direct gaps over 1.2 eV, it missed the refractive index measured below the gap by 3% on average."}, "notes": ["If p, d or f levels of Te form a band edge, spin–orbit coupling mixes them, which can brighten a weak or forbidden transition, though not one that parity forbids, and can shrink the spread between polarisations. The 4f electrons of Er are held in the core, so every transition from or to them is missing, and the real crystal can absorb light below these onsets.", "The onsets share the error of HSE06's gap. In our tests on six semiconductors with 4f electrons in the core, HSE06's gap was narrower than the measured one, mostly an edge of absorption, by 0.35 eV on average and by up to 0.6.", "Coordinates of k are in the reciprocal axes of the conventional cell.", "The remaining notes are on the crystal's structure and ground state.", "Er is calculated as trivalent, with its 4f electrons held in the core, so their moment and levels are left out. Its PAW file is pslibrary's, regenerated with an added f projector that was set by agreement with VASP.", "Without spin–orbit coupling, a narrow gap in r²SCAN+rVV10 of a compound of Sb, Te, Hg or Tl can be too wide as well as too narrow.", "With spin–orbit coupling a gap in r²SCAN+rVV10 is usually too narrow, so it needn't be nearer the real one than the gap without.", "The ground state's values with spin–orbit coupling are our DFT code's without it, plus the changes that VASP finds in r²SCAN, since our DFT code can't add it with our PAW files that hold 4f electrons in the core."], "caution": "Some of these results are doubtful; see the notes after them.", "structure": {"cell": {"a": 9.591, "b": 4.26, "c": 12.087, "beta": 113.64}, "sites": [["Cs", "2e", 0.2288, 0.25, 0.2786], ["Er", "2e", 0.6279, 0.25, 0.1579], ["Ge", "2e", 0.1176, 0.25, 0.5511], ["Te", "2e", 0.1232, 0.25, 0.7732], ["Te", "2e", 0.6145, 0.25, 0.9043], ["Te", "2e", 0.6762, 0.25, 0.4256]], "relaxed_in": "r²SCAN+rVV10", "starting_structure": "a calculated one from the Alexandria database"}, "values": {"refractive_index_at_long_wavelengths": 2.82, "electronic_permittivity": 7.97, "refractive_index_at_589_nm": 3.11, "refractive_index_at_589_nm_by_polarisation": {"at 22° from c": 2.84, "along b": 3.46, "at 46° from a": 3.16}, "birefringence_at_long_wavelengths": 0.558, "birefringence_at_589_nm": 0.616, "abbe_number": null, "onset_of_direct_absorption_at_1_per_μm_eV": 1.43, "onset_above_band_gap_eV": 0.25, "onset_of_direct_absorption_at_10_per_μm_eV": 1.84, "direct_absorption_at_589_nm_per_μm": 15, "efficiency_of_an_ideal_solar_cell_0.5_μm_thick_by_direct_absorption_percent": 24.1}, "ground_state": {"method": "r²SCAN+rVV10", "program": "our DFT code", "energy_above_hull_meV_per_atom": 6, "magnetic_order_without_4f_moments": "none"}, "notes_on_the_results": {"notes": ["Every transition is moved up by 0.34 eV, which makes the least direct gap 1.25 eV, as in HSE06. The band gap in HSE06 is 1.17 eV, and without phonons nothing is absorbed between the two.", "The transition across r²SCAN+rVV10's least direct gap, at the zone-boundary point k = (0, 0, 0.5), is forbidden or nearly so: its Kane energy 2|p|²/m is under 0.01 eV. The first transition at that point whose mean Kane energy is 1 eV or more lies 1.22 eV higher.", "Some polarisation reaches 1 per μm at 1.31 eV, and at 2.05 eV all of them do, a spread of 0.74 eV. The first polarisation lies nearly perpendicular to the bc plane and the last along c, 88° apart. In between, the strongest absorption falls back to 1.6 per μm, at 1.70 eV.", "Up to 8 eV, the mean ε₂, smoothed by 0.1 eV, has peaks of 4.3 at 2.0 eV, 11 at 3.4 eV and 8.5 at 5.6 eV.", "Light of 589 nm lies above the direct gap, so the index there is the real part of a complex one, which we haven't tested and which can change fast with the wavelength. The mean index doesn't rise from 656 nm to 486, where it is 3.42 and 3.39, so it has no Abbe number.", "Sunlight (AM1.5G) offers 41.3 mA/cm² above the band gap of 1.17 eV, of which a film 500 nm thick on a mirror, with no reflection at its front, absorbs 30.1 by direct transitions. With only the radiative loss of a perfect absorber with that gap, a film's efficiency would be 24.1%.", "Spin–orbit coupling, which is left out, narrows the least direct gap by an estimated 0.20 eV, and may move the onsets by as much.", "The remaining notes are on the crystal's structure and ground state.", "The ground state's band edges weren't searched for again with spin–orbit coupling, so its gap with that may be too wide."]}, "run_times": {"this_property": ["Our DFT code, HSE06 single point with band energies (12 atoms, 48 k-points, bands at 4 k-points): 7.4 min on 32 vCPUs (Intel Xeon).", "Our DFT code, r²SCAN+rVV10 single point with independent-particle optics (12 atoms, 72 k-points, 169 bands, k·p interpolation between the k-points): 27 s on 16 vCPUs (AMD EPYC).", "Our DFT code, r²SCAN+rVV10 single point with independent-particle optics (12 atoms, 72 k-points, 1 k-point for the optics, 31 empty bands): 36 s on 16 vCPUs (Intel Xeon).", "Together these used 4.2 vCPU-hours."]}}